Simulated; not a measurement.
{"formula": "Al2O3", "space_group": "R-3c", "property": "relaxed structure and ground state", "method": {"name": "revPBE+D3", "program": "dft", "in_general": "The crystal is relaxed with density functional theory in a plane-wave PAW code, using revPBE+D3, with spin. That is revPBE, a GGA functional, with the D3(BJ) correction for dispersion forces. DFT starts from a learned potential's guess (PET-MAD or PET-OMat) where that lies near the starting structure, and from the starting structure too where the guess goes far. A few collinear magnetic orders are tried wherever a moment survives, and the relaxation keeps the starting symmetry unless such an order lowers it. All this is at 0 K, for perfectly ordered crystals, without zero-point energy, spin–orbit coupling or a Hubbard U."}, "structure": {"cell": {"a": 4.776, "c": 13.027}, "sites": [["Al", "12c", 0, 0, 0.148], ["O", "18e", 0.3068, 0, 0.25]], "relaxed_in": "revPBE+D3", "starting_structure": "a measured one from the Crystallography Open Database", "before_relaxation": {"space_group": "R-3c", "cell": {"a": 4.758, "c": 12.99}, "sites": [["Al", "12c", 0, 0, 0.1477], ["O", "18e", 0.3062, 0, 0.25]]}}, "values": {"volume_Å3_per_atom": 8.58, "density_g_per_cm3": 3.95, "formation_energy_eV_per_atom": -2.984, "band_gap_eV": 6.17, "least_direct_gap_eV": 6.17, "magnetic_order": "none"}, "measured": ["Measured at 298 K: a = 4.758 Å and c = 12.990 Å (Schreyer et al., Journal of Applied Crystallography, 2014; COD 2300448). The relaxed volume is 1.1% larger. In the measured cell, the relaxed fractional coordinates put every atom within 0.01 Å of its measured place."], "notes_on_the_results": {"notes": ["Relaxed Al₂O₃: space group R-3c, 10 atoms in the primitive cell, 8.58 Å³ per atom, 3.95 g/cm³", "Neighbours: Al has 6 O (3 at 1.86 and 3 at 1.98 Å) [AlO₆ octahedron, angles 80 to 101°]. O has 4 Al (2 at 1.86 and 2 at 1.98 Å). The shortest Al–Al distance is 2.66 Å.", "Formation energy: −2.984 eV per atom, from fcc Al (space group Fm-3m) and O₂ molecules.", "Magnetism: no moments survive from a start with parallel spins.", "Band gap (revPBE+D3): 6.17 eV, direct, at Γ."]}, "run_times": {"this_calculation": ["revPBE+D3 single point, 2 runs (10 atoms): 3 s (100 k-points, spin-polarised) and 5 s (448 k-points) on 4 vCPUs (Intel Xeon).", "revPBE+D3 relaxation (10 atoms, 100 k-points, 6 steps): 5 s on 4 vCPUs (Intel Xeon).", "revPBE+D3 single point with band energies, 2 runs (10 atoms, 100 k-points): 1 s (bands at 3 k-points) and 8 s (bands at 101 k-points) on 4 vCPUs (Intel Xeon).", "s-dftd3, D3 dispersion energies at several volumes (10 atoms): 1 s on 4 vCPUs (AMD EPYC).", "Together these used 92 vCPU-seconds."]}}